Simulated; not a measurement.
{"formula": "C13H9FN4O4", "space_group": "P-1", "property": "orbital make-up of the electronic states", "method": {"name": "r²SCAN+rVV10, with Löwdin's projections of the states", "program": "our DFT code", "known_error": "In our tests on 61 crystals, our DFT code and VASP agreed within 0.05 eV on a centre and 1 point on a share nine times in ten, but another choice of orbitals often changes a share by 10 to 60% of itself, and typically moves a centre by 0.1 eV, or by 0.3 for an early metal's d and 0.7 for a metal's p."}, "notes": ["Our DFT code projects the states on free atoms' orbitals, made orthogonal by Löwdin's method, and our own script averages over energy, so counts and shares are approximate.", "A shell's centre is the mean energy of the middle 80% of its filled states, over all its element's atoms, and its marks are the means around their 10% and 90% points. Its count includes its share of the bonds, so a formally empty shell has one too.", "Energies are from the valence-band top, and states are counted down to −12 eV. A shell may have gaps between its marks, so its centre is a mean and needn't be a level. Weight in a distant band can pull a mark far out, and the centre too.", "The shares of the highest filled and the lowest empty state are means over any states that are degenerate with them. Those within 0.3 eV can differ, since a flatter band nearby can outweigh that state.", "The rest of the states lies in shells that aren't named, such as most elements' outer s, or in no orbital, as between the atoms."], "caution": "Some of these results are doubtful; see the notes after them.", "values": {"filled_shells": {"C 2p": {"electrons_per_atom": 2.7, "centre_eV": -5.23, "lower_mark_eV": -9.6, "upper_mark_eV": -1.4}, "H 1s": {"electrons_per_atom": 0.6, "centre_eV": -6.27, "lower_mark_eV": -10.1, "upper_mark_eV": -3.3}, "O 2p": {"electrons_per_atom": 4.4, "centre_eV": -4.01, "lower_mark_eV": -8.8, "upper_mark_eV": -1.7}, "N 2p": {"electrons_per_atom": 2.5, "centre_eV": -6.53, "lower_mark_eV": -9.6, "upper_mark_eV": -1.3}, "F 2p": {"electrons_per_atom": 5.2, "centre_eV": -6.24, "lower_mark_eV": -9.5, "upper_mark_eV": -3.5}}, "shares_within_0.3_eV_of_the_valence_band_top_percent": {"C 2p": 59, "N 2p": 30, "O 2p": 8, "F 2p": 1, "the rest": 1}, "shares_within_0.3_eV_of_the_conduction_band_bottom_percent": {"O 2p": 41, "C 2p": 29, "N 2p": 27, "the rest": 3}, "shares_of_the_highest_filled_state_percent": {"C 2p": 59, "N 2p": 30, "O 2p": 7, "F 2p": 3, "the rest": 1}, "shares_of_the_lowest_empty_state_percent": {"O 2p": 39, "C 2p": 31, "N 2p": 27, "the rest": 3}}, "structure": {"cell": {"a": 7.025, "b": 8.008, "c": 11.445, "alpha": 86.27, "beta": 79.35, "gamma": 71.89}, "sites": [["C", "2i", 0.0125, 0.2461, 0.2401], ["C", "2i", 0.0098, 0.6966, 0.155], ["C", "2i", 0.0144, 0.6491, 0.6624], ["C", "2i", 0.033, 0.2088, 0.7377], ["C", "2i", 0.1383, 0.2912, 0.9102], ["C", "2i", 0.1484, 0.7362, 0.8202], ["C", "2i", 0.203, 0.528, 0.6278], ["C", "2i", 0.2341, 0.0922, 0.7055], ["C", "2i", 0.3362, 0.1807, 0.8732], ["C", "2i", 0.3354, 0.614, 0.7835], ["C", "2i", 0.3679, 0.5059, 0.6854], ["C", "2i", 0.3833, 0.0788, 0.7734], ["C", "2i", 0.4373, 0.6244, 0.3537], ["H", "2i", 0.108, 0.3409, 0.3853], ["H", "2i", 0.0854, 0.8367, 0.4042], ["H", "2i", 0.1056, 0.3646, 0.9913], ["H", "2i", 0.1282, 0.8187, 0.8958], ["H", "2i", 0.1588, 0.1511, 0.2103], ["H", "2i", 0.163, 0.6122, 0.127], ["H", "2i", 0.4159, 0.6994, 0.4341], ["H", "2i", 0.4603, 0.6011, 0.8297], ["H", "2i", 0.4655, 1.0089, 0.255], ["O", "2i", 0.1737, 0.0053, 0.5318], ["O", "2i", 0.3366, 0.9257, 0.0888], ["O", "2i", 0.448, 0.286, 0.02], ["O", "2i", 0.4624, 0.8719, 0.5867], ["N", "2i", 0.1153, 0.7665, 0.328], ["N", "2i", 0.2947, 0.9832, 0.6022], ["N", "2i", 0.2973, 0.6475, 0.2905], ["N", "2i", 0.4924, 0.1798, 0.9389], ["F", "2i", 0.2281, 0.4234, 0.5345]], "relaxed_in": "r²SCAN+rVV10", "starting_structure": "a measured one from the Crystallography Open Database"}, "ground_state": {"method": "r²SCAN+rVV10", "program": "our DFT code", "energy_above_hull_meV_per_atom": 477, "magnetic_order": "none"}, "notes_on_the_results": {"notes": ["What a shell has below the lowest energy that is counted, as in the 2s bands of N, O and F, is left out, so its count can be short. That limit may run through a band here, so the marks and centres of H 1s may depend on it.", "The remaining notes are on the crystal's structure and ground state.", "Its volume ends 6% smaller than in the measured structure from which it began. The calculation leaves out thermal and zero-point expansion.", "In our tests on crystals of molecules, so narrow a gap in r²SCAN+rVV10 was typically 25 to 40% narrower than HSE06's, which may itself be too narrow."]}, "run_times": {"this_property": ["Our DFT code, r²SCAN+rVV10 single point with density of states (62 atoms, 48 k-points, 360-point k-mesh for the density of states): 6.4 min on 16 vCPUs (Intel Xeon)."]}}